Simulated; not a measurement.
{"material": "amorphous Al₆₈Si₃₂ oxide", "family": "silicate glasses and oxynitrides", "design": {"base": "Al", "second": "Si", "second_percent": 32, "third": null, "third_percent": 0, "fourth": null, "fourth_percent": 0, "nitrogen": 0}, "nominal_atomic_percent": {"Al": 25.56, "O": 62.41, "Si": 12.03}, "method": "One cell of this glass, which learned potentials quenched from the melt and DFT then relaxed. One cell's values scatter about the glass's. Springs kept the hot anions from pairing. So fast a quench leaves more disorder than a real glass has, and the composition may really crystallise or unmix. VASP then calculated the cells in r²SCAN+rVV10 at one k-point, without spin. A learned potential proposes how the ions follow a strain or a field, and directions in which it slides are pinned. That can leave one cell's modulus a fifth too high. The moduli are Voigt's averages, an upper bound. Neighbours are counted within 1.32 times the cation's usual distance to its three nearest anions, and their means are over the cations. The mean bond length averages each kind of bond's median. The formation energy is from the elements' crystals and molecules, with no correction. The electrons' responses are plain r²SCAN's. The spectrum is of independent electrons on a finer mesh, with the empty bands raised by HSE06's shift. Tauc's line is fitted where α is 30,000 to 200,000 per cm, and no gap is given where it ends well below the cells' lowest transitions. The index is at 633 nm, from ε∞ in a finite field, with that spectrum's dispersion.", "check_against_measurements": {"summary": "Against measurements on dense films and bulk glasses of oxides and oxynitrides, this method's mean error, and its root-mean-square error in a change, were: density 1% low and 5% (45 cases); Young's modulus 18% low and 21% (29 cases); index 1% high and 3% (34 cases); dielectric constant κ 3% low and 37% (76 cases); Tauc gap 13% low and 23% (31 cases, and 1 with no value). Over amorphous materials of all sorts, they were 1% high and 2% for 50 bond lengths, and 1% high and 13% for 53 coordination numbers. No formation energy or thermal conductivity was compared.", "properties": {"density": {"bar": "met", "least_change_taken_as_resolved": "12%"}, "Young's modulus": {"bar": "missed, with an error in a change of 21% (23% among films), against a bar of 11% and 64% for predicting no change", "least_change_taken_as_resolved": "26%"}, "refractive index": {"bar": "missed, with an error in a change of 4.1% among films, against a bar of 3.5% and 19% for predicting no change", "least_change_taken_as_resolved": "7%"}, "dielectric constant κ": {"bar": "missed, with an error in a change of 37% (45% among films), against a bar of 15% and 90% for predicting no change", "least_change_taken_as_resolved": "57%"}, "Tauc gap": {"bar": "missed, with an error in a change of 23%, against a bar of 9% and 39% for predicting no change", "least_change_taken_as_resolved": "26%"}, "mean bond length": {"bar": "missed, with an error in a change of 2.7% among films, against a bar of 2% and 22% for predicting no change", "least_change_taken_as_resolved": "4%"}, "mean coordination number": {"bar": "missed, with an error in a change of 13% (15% among films), against a bar of 10% and 69% for predicting no change", "least_change_taken_as_resolved": "17%"}}}, "atoms_in_the_cell": {"Al": 26, "O": 63, "Si": 12}, "density_g_per_cm3": 2.664, "youngs_modulus_gpa": 111.335, "mean_coordination": 4.289, "mean_bond_length_angstrom": 1.741, "formation_energy_ev_per_atom": -3.087, "bulk_modulus_gpa": 87.372, "shear_modulus_gpa": 43.233, "failures": [], "structure_from_the_learned_potential": {"cubic_cell_side_angstrom": 10.866, "positions_angstrom": {"Al": [[7.867, 9.503, 8.514], [0.934, 7.867, 5.541], [1.373, 3.593, 2.764], [0.475, 10.715, 4.239], [7.779, 6.433, 9.626], [3.816, 4.56, 7.279], [9.961, 4.424, 4.911], [9.646, 9.98, 0.117], [1.062, 1.305, 0.464], [6.624, 3.374, 8.79], [10.713, 6.981, 10.708], [1.503, 4.604, 0.306], [0.788, 3.073, 8.645], [9.348, 4.124, 9.992], [6.894, 10.238, 1.626], [0.346, 8.77, 8.39], [0.081, 6.313, 2.827], [9.969, 10.333, 6.431], [10.071, 0.867, 8.754], [8.359, 6.718, 4.225], [8.625, 1.487, 4.415], [2.666, 7.723, 10.415], [3.904, 8.659, 4.568], [7.435, 5.177, 6.668], [9.075, 2.653, 7.03], [1.444, 2.707, 5.56]], "O": [[6.017, 10.65, 3.033], [9.158, 0.89, 7.175], [9.517, 2.759, 8.758], [5.304, 10.246, 9.805], [5.919, 8.96, 1.001], [0.922, 6.97, 4.131], [4.687, 1.749, 4.439], [7.45, 3.52, 7.222], [4.971, 10.082, 5.327], [4.376, 7.688, 10.098], [3.923, 1.74, 9.873], [9.072, 2.969, 5.283], [7.069, 1.059, 5.041], [9.076, 1.963, 2.833], [8.856, 10.597, 9.535], [10.641, 8.673, 10.133], [4.594, 8.592, 7.461], [0.443, 9.502, 5.559], [0.164, 7.314, 7.152], [10.206, 0.678, 0.76], [0.664, 3.841, 4.383], [7.572, 6.694, 0.491], [9.525, 5.535, 3.609], [1.091, 2.866, 1.211], [7.907, 6.588, 7.72], [0.755, 1.511, 9.563], [4.57, 0.45, 7.635], [6.816, 9.988, 7.258], [7.609, 0.814, 0.983], [2.681, 8.184, 5.939], [1.409, 1.203, 4.767], [8.495, 9.223, 1.189], [9.65, 0.126, 4.762], [7.709, 7.619, 2.963], [2.963, 3.191, 3.176], [3.184, 3.499, 5.806], [9.055, 7.739, 5.411], [4.805, 7.158, 4.582], [1.068, 5.172, 1.97], [7.093, 5.765, 4.974], [1.49, 6.393, 10.553], [3.175, 4.157, 10.85], [9.241, 8.756, 7.64], [3.181, 9.456, 3.249], [2.202, 8.54, 0.969], [3.182, 6.172, 7.567], [0.331, 4.193, 9.914], [10.002, 7.14, 1.501], [2.256, 0.246, 1.121], [9.005, 3.123, 0.508], [2.55, 3.526, 8.373], [0.216, 10.436, 7.929], [9.366, 5.382, 6.33], [6.968, 8.261, 9.472], [4.895, 3.935, 8.706], [5.393, 5.235, 6.528], [0.36, 2.945, 6.931], [7.538, 4.627, 9.597], [6.423, 1.707, 9.158], [9.55, 6.066, 9.79], [4.991, 4.47, 4.095], [2.156, 8.339, 8.66], [0.675, 9.889, 2.737]], "Si": [[3.634, 3.31, 9.604], [3.197, 7.757, 7.472], [5.583, 8.717, 10.341], [8.335, 7.602, 1.518], [5.262, 10.0, 6.984], [2.136, 9.762, 2.019], [5.435, 5.751, 4.957], [4.007, 3.199, 4.339], [9.326, 7.129, 6.884], [5.729, 0.52, 4.391], [8.896, 1.739, 1.27], [5.081, 0.837, 9.158]]}}, "structure_relaxed_by_dft": {"cubic_cell_side_angstrom": 10.845, "positions_angstrom": {"Al": [[7.86, 9.48, 8.503], [0.943, 7.849, 5.532], [1.364, 3.583, 2.751], [0.47, 10.691, 4.22], [7.753, 6.418, 9.614], [3.806, 4.545, 7.264], [9.94, 4.414, 4.909], [9.637, 9.964, 0.122], [1.067, 1.304, 0.449], [6.613, 3.357, 8.776], [10.694, 6.973, 10.692], [1.501, 4.598, 0.3], [0.784, 3.075, 8.619], [9.328, 4.129, 9.968], [6.888, 10.23, 1.618], [0.344, 8.753, 8.379], [0.074, 6.302, 2.821], [9.956, 10.312, 6.414], [10.052, 0.869, 8.732], [8.34, 6.724, 4.226], [8.599, 1.481, 4.405], [2.666, 7.698, 10.39], [3.893, 8.643, 4.563], [7.401, 5.171, 6.663], [9.044, 2.645, 7.014], [1.439, 2.703, 5.549]], "O": [[6.006, 10.643, 3.019], [9.133, 0.884, 7.156], [9.494, 2.75, 8.742], [5.276, 10.211, 9.781], [5.914, 8.944, 1.009], [0.925, 6.945, 4.126], [4.656, 1.733, 4.44], [7.428, 3.509, 7.206], [4.962, 10.05, 5.312], [4.376, 7.649, 10.083], [3.905, 1.727, 9.86], [9.041, 2.966, 5.269], [7.046, 1.06, 5.044], [9.075, 1.958, 2.83], [8.841, 10.575, 9.521], [10.628, 8.666, 10.127], [4.594, 8.568, 7.456], [0.452, 9.483, 5.541], [0.18, 7.297, 7.138], [10.192, 0.69, 0.749], [0.655, 3.829, 4.368], [7.55, 6.669, 0.501], [9.499, 5.531, 3.61], [1.103, 2.861, 1.194], [7.883, 6.57, 7.713], [0.759, 1.513, 9.534], [4.566, 0.452, 7.608], [6.815, 9.948, 7.237], [7.594, 0.828, 0.971], [2.684, 8.169, 5.928], [1.401, 1.207, 4.736], [8.477, 9.214, 1.188], [9.626, 0.121, 4.749], [7.689, 7.626, 2.97], [2.962, 3.208, 3.154], [3.17, 3.5, 5.79], [9.032, 7.739, 5.417], [4.798, 7.146, 4.565], [1.047, 5.16, 1.958], [7.086, 5.758, 4.97], [1.487, 6.379, 10.528], [3.172, 4.158, 10.823], [9.239, 8.716, 7.659], [3.163, 9.442, 3.252], [2.205, 8.514, 0.967], [3.174, 6.153, 7.558], [0.327, 4.193, 9.885], [9.977, 7.133, 1.503], [2.254, 0.242, 1.107], [9.0, 3.146, 0.52], [2.543, 3.514, 8.35], [0.217, 10.418, 7.911], [9.356, 5.374, 6.326], [6.962, 8.24, 9.462], [4.888, 3.912, 8.678], [5.384, 5.224, 6.52], [0.345, 2.952, 6.91], [7.521, 4.613, 9.58], [6.412, 1.693, 9.151], [9.528, 6.068, 9.768], [5.006, 4.445, 4.089], [2.156, 8.325, 8.65], [0.656, 9.864, 2.714]], "Si": [[3.627, 3.299, 9.585], [3.195, 7.738, 7.461], [5.574, 8.69, 10.33], [8.308, 7.592, 1.52], [5.258, 9.972, 6.968], [2.13, 9.739, 2.011], [5.43, 5.74, 4.945], [3.998, 3.192, 4.326], [9.315, 7.105, 6.884], [5.71, 0.515, 4.386], [8.885, 1.75, 1.263], [5.064, 0.827, 9.14]]}}, "run_times": ["melt and quench on the learned potential PET-MAD-S 1.6, 3 runs (101 atoms): 3,037 to 3,543 s each on 4 vCPUs (Intel Xeon).", "r²SCAN+rVV10 relaxation in VASP, 6 runs (96 to 101 atoms): 152 to 257 s each on 16 vCPUs (AMD EPYC, Intel Xeon).", "r²SCAN response to a field in VASP, 4 runs (96 to 101 atoms): 457 to 844 s each on 16 vCPUs (AMD EPYC, Intel Xeon).", "r²SCAN+rVV10 force constants in VASP, 4 runs (96 to 101 atoms): 263 to 536 s each on 16 vCPUs (AMD EPYC).", "r²SCAN+rVV10 elastic constants in VASP, 6 runs (96 to 101 atoms): 475 to 1,130 s each on 16 vCPUs (AMD EPYC).", "HSE06 levels in VASP, 4 runs (96 to 101 atoms): 110 to 150 s each on 16 vCPUs (AMD EPYC).", "r²SCAN optical spectrum in VASP, 4 runs (96 to 101 atoms): 323 to 640 s each on 16 vCPUs (AMD EPYC, Intel Xeon).", "r²SCAN response to a field in VASP (again, by damped steps, as the Born charges had missed their sum rule) (101 atoms): 939 s on 16 vCPUs (Intel Xeon).", "melt and quench on the learned potential PET-MAD-S 1.6 (with VASP's single points, to correct its pressure), 3 runs (96 to 101 atoms): 6,021 to 6,425 s each on 4 vCPUs (AMD EPYC)."]}